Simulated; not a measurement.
{"formula": "MgRh", "space_group": "C2/m", "property": "optical response and colour of a metal", "method": {"name": "r²SCAN", "program": "dft", "known_error": "In our tests on 21 metals, its reflectance near 633 nm missed the measured one by 4 percentage points in the median, but by 19 to 28 in copper, TiN and AuAl₂, and in an earlier test by 38 in VN."}, "notes": ["The spectrum is that of independent particles, without local fields or spin–orbit coupling. The free electrons' damping isn't calculated, but taken as 0.1 eV. The transitions between bands are smeared by 0.1 eV, and their lifetimes, which would smooth peaks and dips, are left out.", "A reflectance is a flat surface's at normal incidence, and the colour is that of its mirror reflection in daylight. They and ε are means over polarisations. The film is free-standing and has that mean ε, and the sunlight is AM1.5G. The sphere is far smaller than the wavelength, and a value for a range is a mean over photon energy.", "The lowest plasmon is taken as the first energy at which ε₁ rises through zero with an ε₂ under 2, or under 5 if that zero is sharp. The strongest peak of energy loss can lie far higher. Over 8 eV ε₁ often grazes zero, so the plasmon can be many eV wide, and another zero could have counted. Its energy hasn't been tested against measurement."], "structure": {"cell": {"a": 9.828, "b": 2.906, "c": 4.573, "beta": 111.07}, "sites": [["Mg", "4i", 0.1097, 0, 0.3072], ["Rh", "4i", 0.3602, 0, 0.1835]], "relaxed_in": "r²SCAN", "starting_structure": "a calculated one from the Alexandria database"}, "values": {"unscreened_plasma_energy_of_free_electrons_eV": 4.57, "least_unscreened_plasma_energy_over_polarisations_eV": 3.5, "polarisation_of_plasmon_and_onset": "in the direction in which the crystal conducts best", "lowest_plasmon_eV": 12.69, "interband_onset_eV": null, "reflectance_percent": {"450 nm": 61, "550 nm": 65, "633 nm": 62, "650 nm": 61}, "permittivity_at_633_nm": {"ε1": -3.7, "ε2": 27}, "interband_ε2": {"0.5 eV": 30, "0.75 eV": 27, "1 eV": 30, "1.25 eV": 34, "1.5 eV": 32, "2 eV": 27, "3 eV": 11, "5 eV": 6.7}, "plasmonic_quality_−ε1/ε2_at_633_nm": 0.14, "colour_CIELAB": {"L*": 84, "a*": -3, "b*": 3, "C*": 4}, "sunlight_absorbed_by_an_opaque_piece_percent": 38, "daylight_through_a_10_nm_film_percent": 18, "width_of_hyperbolic_range_eV": 0.0, "absorption_of_a_small_sphere_in_water_um2_per_um3": {"400 to 700 nm": 16, "700 to 1350 nm": 4.1}, "mean_interband_ε2_from_800_to_2500_nm": 30}, "ground_state": {"method": "r²SCAN", "program": "dft", "energy_above_hull_meV_per_atom": 52, "magnetic_order": "none"}, "notes_on_the_results": {"notes": ["The free electrons' plasma energy is 4.57 eV (5.5 along b, 4.4 at 33° from a and 3.5 at 54° from c). The plasmon is given for light polarised in the direction in which the crystal conducts best. That polarisation's ε₁ first rises through zero at 8.36 eV, but with an ε₂ of 2.3 that is too damped to count as a plasmon. With such a loss a zero counts only if its width is under a fifth of its energy, and this one's width is more than that energy. The lowest zero that is sharp, or has little loss, is the plasmon at 12.69 eV.", "Up to 8 eV, the mean ε₂ of the transitions between bands has a local peak of 34 at 1.3 eV. For light polarised in the direction in which the crystal conducts best, the ε₂ of the transitions between bands is already over 1 at 0.3 eV, the lowest energy that is looked at, so no onset is given. A clear window, in which it stays under 1 just above the plasmon, is looked for only where the plasmon lies under 5 eV.", "At 633 nm, by axis, ε is −13 + 25i along b, −2.1 + 29i at 13° from a and 3.6 + 27i at 34° from c. Depending on the polarisation, the reflectance runs from 56 to 68%, a contrast of 12 points.", "The absorption of a small sphere of it in water has no strong, clear peak between 0.5 and 5 eV, but rises to 80 μm² per μm³ by 5 eV. The sphere's plasmon needs ε₁ near −3.5 and a small ε₂.", "From 0.56 eV to 2.10 eV, ε₁ is negative for one polarisation and positive for another, and that is the widest of several such stretches. But to count as hyperbolic it has to be larger in size than ε₂ in both, and no such range is 0.05 eV wide. Within that stretch it comes nearest at 0.88 eV, where ε is −16 + 37i along b and 8.0 + 18i at 14° from a.", "The remaining notes are on the crystal's structure and ground state.", "The crystal lies 52 meV per atom above another structure of this formula, a measured one (COD 1539836) in space group Pm-3m."]}, "run_times": {"this_property": ["r²SCAN single point with independent-particle optics (4 atoms, 1,024 k-points, 59 bands, k·p interpolation between the k-points): 1.9 min on 4 vCPUs (Intel Xeon)."]}}